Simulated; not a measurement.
{"material": "amorphous In₆₃Sn₂₃Si₈W₆ oxide", "nominal_atomic_percent": {"In": 22.95, "O": 63.57, "Si": 2.91, "Sn": 8.38, "W": 2.19}, "how_its_cells_were_made": "The learned potential PET-MAD-S 1.6 cooled 6 melts of about 98 atoms (starting temperature 3600 to 4300 K) at 78 to 95 K/ps, with its pressure corrected to DFT's, to 45% of their starting temperature, and then to 300 K in a few ps. VASP, in r²SCAN+rVV10 without spin, then relaxed each glass's atoms and volume at 0 K. Springs kept the hot anions from pairing. So fast a quench leaves more disorder than a real glass has, and the composition may really crystallise or unmix.", "cell": "Number 4 of 6. One cell's values scatter about the glass's.", "atoms_in_the_cell": {"In": 24, "O": 66, "Si": 3, "Sn": 9, "W": 2}, "structure": {"method": "A learned potential's quench, last relaxed in r²SCAN+rVV10 by our DFT code.", "cubic_cell_side_angstrom": 11.031, "positions_angstrom": {"In": [[0.96, 7.39, 1.44], [6.04, 0.14, 5.33], [10.67, 10.45, 7.95], [9.83, 9.44, 0.08], [8.43, 8.67, 5.78], [4.57, 3.66, 5.33], [1.7, 8.21, 6.08], [2.42, 1.32, 7.39], [8.82, 1.64, 10.81], [0.12, 4.38, 2.99], [9.15, 5.07, 11.0], [8.27, 2.71, 3.5], [3.33, 9.49, 2.79], [3.59, 3.55, 1.92], [1.1, 4.88, 6.55], [1.22, 3.05, 10.64], [5.35, 7.46, 5.07], [0.03, 1.78, 5.18], [9.21, 2.82, 7.4], [9.38, 6.42, 8.03], [6.23, 1.8, 8.06], [9.02, 6.93, 2.89], [6.3, 5.19, 8.2], [4.13, 6.38, 10.95]], "O": [[4.94, 5.12, 1.37], [3.01, 4.23, 10.9], [2.39, 2.43, 9.08], [2.02, 9.3, 1.19], [5.04, 10.4, 1.67], [3.8, 4.87, 3.76], [8.89, 10.05, 4.17], [10.36, 6.57, 9.96], [9.04, 4.9, 3.93], [5.27, 3.42, 8.85], [4.48, 5.95, 8.95], [10.33, 8.54, 1.99], [10.96, 1.47, 7.28], [7.37, 3.88, 6.86], [9.67, 0.12, 1.38], [2.16, 1.16, 5.35], [0.1, 0.31, 3.72], [0.79, 3.72, 4.82], [5.11, 2.25, 1.08], [8.97, 8.96, 7.79], [9.22, 10.87, 9.59], [6.94, 6.51, 3.74], [2.15, 6.89, 10.88], [0.18, 9.71, 6.05], [6.07, 0.23, 9.71], [5.92, 8.66, 8.25], [1.51, 3.04, 1.79], [0.86, 0.84, 0.07], [9.92, 7.65, 4.6], [2.25, 6.3, 5.35], [3.71, 9.18, 9.82], [6.5, 3.87, 3.97], [7.23, 0.1, 7.19], [7.26, 0.65, 0.85], [7.72, 6.53, 1.1], [5.23, 1.86, 6.21], [10.39, 5.79, 1.64], [7.5, 8.83, 2.04], [3.6, 0.57, 10.75], [3.91, 7.47, 3.5], [3.94, 8.52, 6.25], [9.05, 2.2, 5.37], [1.65, 5.14, 8.63], [7.93, 6.72, 6.51], [2.5, 8.06, 8.05], [2.44, 0.55, 2.68], [1.63, 8.71, 3.92], [7.86, 8.72, 10.51], [3.02, 3.68, 6.81], [7.01, 0.97, 3.61], [0.26, 7.06, 7.3], [7.92, 3.81, 1.43], [6.51, 9.13, 5.15], [5.47, 7.83, 0.46], [4.16, 10.75, 4.35], [7.92, 5.63, 9.36], [4.15, 10.84, 7.63], [1.64, 10.76, 8.5], [5.54, 5.57, 6.04], [1.75, 5.97, 2.72], [10.2, 3.24, 10.65], [8.03, 2.33, 9.03], [10.17, 2.51, 2.63], [0.45, 9.01, 9.94], [3.94, 2.37, 3.72], [10.17, 4.61, 7.23]], "Si": [[2.89, 6.2, 3.85], [7.01, 8.0, 0.71], [3.18, 1.0, 4.07]], "Sn": [[7.56, 5.14, 5.32], [2.06, 10.29, 10.43], [7.97, 10.7, 2.51], [3.41, 4.15, 8.82], [0.54, 1.16, 2.01], [6.63, 5.06, 2.28], [7.48, 9.95, 8.81], [10.81, 9.41, 4.02], [1.13, 7.05, 9.17]], "W": [[5.26, 0.62, 0.42], [4.17, 9.12, 8.05]]}}, "density": {"method": "The volume that VASP's r²SCAN+rVV10 gave after the learned potential's quench.", "known_error": "It was 4% from the measured density (root mean square) in 45 oxide glasses and dense films.", "g_per_cm3": 6.6}, "thermal_conductivity": {"method": "Calculated by the harmonic theory of Allen and Feldman, in r²SCAN+rVV10 without spin, by our plane-wave PAW DFT code. That relaxed the cell's atoms again at its volume, to 0.003 eV/Å, and found its force constants by perturbation theory, at 500 eV and Γ. They were interpolated to 4×4×4 wavevectors, with the long-ranged forces of the Born charges. A mode's diffusivity sums its couplings to the others by the heat flux, and we gave that sum's delta function a Gaussian's standard deviation of 1 meV, which is four spacings of the lower half of the modes. The modes have Bose–Einstein statistics, and the structure is frozen at every temperature. Anharmonicity, the long free paths of sound waves, any electrons' heat and a film's interfaces are left out.", "known_error": "It usually reads low, and it failed its check on films. For about 55 bulk oxide glasses at room temperature, it gave a median 0.8 of the measured value, and 0.65 to 1.1 for eight in ten. About a quarter of those were measured as diffusivities, which we multiplied by our own heat capacities. For 19 oxide and nitride films the median was 0.8 too, but that range was 0.5 to 1.6, and it predicted the changes between one laboratory's films no better than assuming none. In–Zn and In–Ga–Zn oxides read 0.45 to 0.75, and no oxide of Hf or Zr could be checked. Other temperatures are nearly unchecked, and the cold values can be much lower still, as Si₃N₄'s was at 100 K.", "at_300_k_w_per_m_k": 0.733, "along_x_y_and_z_at_300_k_w_per_m_k": [0.774, 0.68, 0.747], "by_temperature_w_per_m_k": {"100 K": 0.421, "150 K": 0.548, "200 K": 0.634, "250 K": 0.693, "300 K": 0.733, "400 K": 0.783, "500 K": 0.81, "600 K": 0.826}}, "dielectric_response": {"method": "Perturbation theory in r²SCAN+rVV10 by our DFT code, on a shifted 2×2×2 mesh, with the ions' part from the harmonic modes at Γ. One soft mode can dominate that part in a cell.", "known_error": "These weren't themselves checked against measurements. In 356 oxide cells both constants were a median 2% above those of a method in VASP, whose static constant erred by about 25% against measured oxides. That one was 1.6 to 1.8 times too high for five of nine films with much La or Zr, and only 0.4 to 0.6 of the four highest measured constants, those of Nb₂O₅, SrTa₂O₆, LaLuO₃ and a bismuth borate.", "electronic_dielectric_constant": 4.22, "static_dielectric_constant": 16.0, "mean_born_charges_e": {"In": 3.36, "O": -2.08, "Si": 3.33, "Sn": 4.03, "W": 5.36}}, "run_times": ["r²SCAN+rVV10 relaxation, perturbation theory with a field and Allen–Feldman sums in our DFT code (104 atoms): 681 s on 16 vCPUs (AMD EPYC)."]}